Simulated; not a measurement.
{"formula": "YMnInS3", "space_group": "Cmcm", "property": "magnetic ground state among collinear orders", "method": {"name": "r²SCAN", "program": "dft", "known_error": "On insulators without a U in our tests, it told rightly whether a magnet has a net moment or is an antiferromagnet in 124 of 135, missed measured ordered moments by 0.4 μB on average, and gave an order to 9 of 22 that really have none. Its competing phases and elements may have used any of our builds. Put on one zero, their energies agreed within 0.13 meV per atom in nine of ten, but about one magnetic run in fifty ended in another state."}, "notes": ["The moments are spins alone, and a site's is that within a sphere whose radius is about 0.4 of its atom's shortest bond.", "A label such as S2 counts that element's sites, in the structure's order."], "caution": "Some of these results are doubtful; see the notes after them.", "values": {"magnetic_order": "antiferromagnetic", "kind_of_order_is_decided_in_this_method": true, "net_moment_μB_per_formula_unit": 0.0, "site_moments_μB": {"Mn": [3.98, -3.98], "S2": [0.04, -0.04]}, "list_of_orders": [{"order": "the ground state's order (spins opposed in all of the Mn–Mn pairs at 4.01 Å, none at 5.55 Å and half at 7.19 Å)", "energy_meV_per_magnetic_atom": -78}, {"order": "spins opposed in all of the Mn–Mn pairs at 4.01 Å, half at 5.55 Å and half at 7.19 Å", "energy_meV_per_magnetic_atom": -70}, {"order": "spins opposed in all of the Mn–Mn pairs at 4.01 Å, all at 5.55 Å and half at 7.19 Å", "energy_meV_per_magnetic_atom": -62}, {"order": "spins opposed in none of the Mn–Mn pairs at 4.01 Å, all at 5.55 Å and all at 7.19 Å", "energy_meV_per_magnetic_atom": -38}, {"order": "parallel spins", "energy_meV_per_magnetic_atom": 0}]}, "structure": {"cell": {"a": 3.989, "b": 13.892, "c": 10.71}, "sites": [["Y", "4a", 0, 0, 0], ["Mn", "4c", 0, 0.4548, 0.25], ["In", "4c", 0, 0.7417, 0.25], ["S", "4c", 0, 0.0553, 0.25], ["S", "8f", 0, 0.3723, 0.0588]], "relaxed_in": "r²SCAN", "starting_structure": "a calculated one from the Open Quantum Materials Database"}, "ground_state": {"method": "r²SCAN", "program": "dft", "energy_above_hull_meV_per_atom": 96}, "notes_on_the_results": {"notes": ["By their coarse meshes of k-points, the list's energies can be several meV off.", "In a separate calculation of its elastic constants at 0 K, a strain lowered the structure's energy, so it came out mechanically unstable. These values are for it undistorted.", "Spins are opposed in all of the Mn–Mn pairs at 3.99 Å and in none at 5.50 Å. The spins form alternating (110) layers, 3.8 Å apart.", "This is the lowest state found from nine collinear starts. The list's distances and energies, per Mn, are from rougher runs with fewer k-points, on the structure relaxed from parallel spins. With the two compared states relaxed and with the full k-points, this state lies 85 meV per Mn below parallel spins. The list leaves out further states, from −36 up.", "Without a U, the gap in r²SCAN of a compound with moments on an open d shell can be several times too narrow."]}}